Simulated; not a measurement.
{"formula": "CsNa3Li12Ge4O16", "space_group": "I4/m", "property": "Seebeck coefficient against doping and temperature", "of": {"carriers": "holes"}, "method": {"name": "Boltzmann equation at a constant relaxation time, on HSE06's bands with spin–orbit coupling, as our own script fitted them to its levels and r²SCAN's", "program": "The DFT code and BoltzTraP2 26.3.1", "known_error": "In our only tests with gaps over 1 eV in r²SCAN, on three oxides and TiCoSb, whose gaps reach 2.2 eV, it fell short of all 14 measured coefficients, typically by a third."}, "notes": ["BoltzTraP2 interpolated the bands from 70 k-points that symmetry leaves distinct, and misses further points near the edges by about 2 meV.", "Each mass is that of one parabolic band with as many holes and the same conductivity or Seebeck coefficient.", "The values without an axis are for grains of all orientations side by side.", "While one sign of carrier conducts, the coefficient depends on how the relaxation time changes with energy, and not on its length. The second set of values has scattering in proportion to the density of states, which in doped crystals missed measurements by more, nearly always falling short, and sometimes had the wrong sign.", "Doping only moves the Fermi level in the static crystal's bands, which is crude at 10²¹ per cm³. Phonon drag and polarons are left out, and whether the crystal can be so doped or so heated isn't calculated.", "The remaining notes are on the crystal's structure and ground state.", "The gap in r²SCAN is typically 20 to 30% too narrow, by our tests."], "caution": "Some of these results are doubtful; see the notes after them.", "structure": {"cell": {"a": 11.141, "c": 6.472}, "sites": [["Cs", "2a", 0, 0, 0], ["Na", "2b", 0, 0, 0.5], ["Na", "4d", 0, 0.5, 0.25], ["Li", "8h", 0.0787, 0.284, 0], ["Li", "16i", 0.1013, 0.7662, 0.2547], ["Ge", "8h", 0.2184, 0.5812, 0], ["O", "8h", 0.096, 0.6798, 0], ["O", "8h", 0.1617, 0.4321, 0], ["O", "16i", 0.0894, 0.1938, 0.2748]], "relaxed_in": "r²SCAN", "starting_structure": "a calculated one from the Materials Project"}, "values": {"net_doping_per_cm3": [1e+18, 1e+19, 1e+20, 1e+21], "seebeck_coefficient_microvolt_per_K": {"300 K": [686, 488, 292, 109], "600 K": [760, 561, 363, 170], "900 K": [808, 610, 412, 217]}, "seebeck_coefficient_with_scattering_by_density_of_states_microvolt_per_K": {"300 K": [626, 428, 233, 64], "600 K": [714, 516, 318, 128], "900 K": [764, 566, 367, 172]}, "seebeck_coefficient_by_axis_microvolt_per_K": {"a": {"300 K": [688, 490, 294, 109], "600 K": [758, 560, 362, 167], "900 K": [805, 607, 409, 213]}, "c": {"300 K": [679, 481, 285, 107], "600 K": [763, 565, 367, 176], "900 K": [818, 619, 421, 228]}}, "conductivity_over_relaxation_time_1e18_per_ohm_m_s": {"300 K": [0.007, 0.07, 0.69, 5.4], "600 K": [0.0043, 0.043, 0.42, 3.6], "900 K": [0.0028, 0.028, 0.27, 2.5]}, "conductivity_over_relaxation_time_by_axis_1e18_per_ohm_m_s": {"a": {"300 K": [0.0078, 0.078, 0.76, 6.1], "600 K": [0.0047, 0.047, 0.47, 4.0], "900 K": [0.0031, 0.031, 0.3, 2.7]}, "c": {"300 K": [0.0056, 0.056, 0.54, 4.0], "600 K": [0.0033, 0.033, 0.33, 2.8], "900 K": [0.0022, 0.022, 0.22, 2.0]}}, "fermi_level_below_the_valence_band_top_eV": {"300 K": [-0.15, -0.09, -0.03, 0.05], "600 K": [-0.36, -0.24, -0.12, 0.01], "900 K": [-0.6, -0.42, -0.24, -0.05]}, "conductivity_mass_in_electron_masses": {"300 K": [4.0, 4.0, 4.1, 5.2], "600 K": [6.6, 6.6, 6.7, 7.9], "900 K": [10, 10, 10, 11]}, "seebeck_mass_in_electron_masses": {"300 K": [4.4, 4.4, 4.4, 4.0], "600 K": [3.9, 3.9, 3.9, 3.7], "900 K": [3.8, 3.8, 3.8, 3.7]}, "highest_power_factor_over_relaxation_time_1e10_W_per_m_K2_s": {"300 K": 8.0, "600 K": 10, "900 K": 12}, "doping_at_that_power_factor_per_cm3": {"300 K": 4e+20, "600 K": 8e+20, "900 K": 1e+21}, "seebeck_coefficient_at_that_power_factor_microvolt_per_K": {"300 K": 176, "600 K": 188, "900 K": 217}, "gap_of_these_bands_eV": 5.78}, "ground_state": {"method": "r²SCAN", "program": "dft", "energy_above_hull_meV_per_atom": 1, "magnetic_order": "none"}, "notes_on_the_results": {"notes": ["The bands are r²SCAN's, corrected by a fit to HSE06's own levels at 36 k-points. Near the edges the fit misses a point that is left out of it by about 4 meV, on average.", "The bands have a gap of 5.78 eV, against a gap of 4.72 eV in r²SCAN with spin–orbit coupling.", "Within 0.3 eV of their top, the valence bands have maxima at a point near k = (0, 0, 0.33) (2 valleys), at the zone-boundary point k = (0.5, 0, 0.5) (one valley, 0.14 eV lower), at the zone-boundary point k = (0.5, 0.5, 0) (2 valleys, 0.20 eV lower), at a point near k = (0.01, 0, 0.26) (2 valleys, 0.24 eV lower) and further off at other points. Here k is in the reciprocal axes of the conventional cell. Valleys with a barrier of under 15 meV between them count as one.", "The highest power factor is sought among the dopings of 10¹⁷ to 10²¹ per cm³ that give the coefficient the carriers' own sign, and leave the Fermi level within 0.5 eV of the gap. At 900 K it is still rising at one of those limits."]}, "run_times": {"this_property": ["r²SCAN+SOC single point with band energies, 5 runs (36 atoms, 24 k-points): from 24 s (bands at 3 k-points) to 45 s (bands at 18 k-points) on 16 vCPUs, summing to 2.8 min.", "Gaussian-process model of a hybrid's correction to the bands, 3 runs: 1 to 2 s each on 4 vCPUs (AMD EPYC), summing to 5 s.", "HSE06+SOC single point with band energies, 5 runs (36 atoms, 3×3×3 k-mesh, bands at 6 k-points, light settings): 6.1 to 8.0 min each on 16 vCPUs (Intel Xeon), summing to 35 min.", "BoltzTraP2, band interpolation and Boltzmann transport (36 atoms, 25 bands, 70 irreducible k-points): 7 s on 4 vCPUs (AMD EPYC).", "BoltzTraP2, band interpolation and search for valleys (36 atoms, 25 bands, 70 irreducible k-points): 3 s on 4 vCPUs (AMD EPYC).", "Together these used 10 vCPU-hours."]}}